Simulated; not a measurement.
{"formula": "C13H15ClN2O", "space_group": "P2_1", "property": "effective masses", "method": {"name": "r²SCAN+rVV10 without spin–orbit coupling or phonons, as the bare bands' conductivity masses, averaged over each edge's carriers at 300 K", "program": "The DFT code and BoltzTraP2 26.3.1"}, "notes": ["A carrier's mass is the harmonic mean over directions.", "The distance to the next band is the least at one k-point, among the states within 0.1 eV of the edge.", "A density-of-states mass gives the effective density of states at 300 K, and can lie under the conductivity mass where a band isn't parabolic.", "Values are capped at 50 mₑ. A heavier mass is only rough, and the interpolation's noise can make it far too light.", "Coordinates of k are in the reciprocal axes of the conventional cell.", "The remaining notes are on the crystal's structure and ground state.", "In a crystal of molecules, the gap in r²SCAN+rVV10 was typically 35 to 45% narrower than by G₀W₀ in our tests."], "structure": {"cell": {"a": 8.603, "b": 6.962, "c": 9.528, "beta": 94.45}, "sites": [["C", "2a", 0.015, 0, 0.1721], ["C", "2a", 0.0356, 0.138, 0.626], ["C", "2a", 0.0672, 0.1572, 0.785], ["C", "2a", 0.12, 0.3575, 0.8357], ["C", "2a", 0.3113, 0.3596, 0.2717], ["C", "2a", 0.3413, 0.3134, 0.0143], ["C", "2a", 0.3679, 0.8109, 0.6714], ["C", "2a", 0.3767, 0.3797, 0.4071], ["C", "2a", 0.395, 0.7578, 0.0446], ["C", "2a", 0.4032, 0.3184, 0.1593], ["C", "2a", 0.4331, 0.7949, 0.8114], ["C", "2a", 0.4479, 0.2808, 0.9137], ["C", "2a", 0.4621, 0.8545, 0.5663], ["H", "2a", 0.0003, -0.0088, 0.5983], ["H", "2a", 0.037, 0.6191, 0.1615], ["H", "2a", 0.0571, 0.734, 0.416], ["H", "2a", 0.0832, 0.9824, 0.2731], ["H", "2a", 0.092, 0.964, 0.0887], ["H", "2a", 0.1455, 0.7091, 0.8728], ["H", "2a", 0.1109, 0.3232, 0.0534], ["H", "2a", 0.1406, 0.1689, 0.5721], ["H", "2a", 0.1573, 0.0545, 0.8223], ["H", "2a", 0.2082, 0.4129, 0.7691], ["H", "2a", 0.1864, 0.3769, 0.2524], ["H", "2a", 0.2431, 0.7928, 0.6505], ["H", "2a", 0.3061, 0.4166, 0.4924], ["H", "2a", 0.3141, 0.7296, 0.1243], ["H", "2a", 0.4113, 0.2711, 0.8029], ["O", "2a", 0.0316, 0.695, 0.84], ["N", "2a", 0.1891, 0.3509, 0.9802], ["N", "2a", 0.3333, 0.7636, 0.9132], ["Cl", "2a", 0.3805, 0.8814, 0.3952]], "relaxed_in": "r²SCAN+rVV10", "starting_structure": "a measured one from the Crystallography Open Database"}, "values": {"electron_mass_mₑ": 3.5, "electron_masses_by_direction_mₑ": {"at 2° from c": 1.7, "along b": 4.2, "at 2° from the normal to the bc plane": 29}, "electron_density_of_states_mass_mₑ": 3.9, "effective_density_of_conduction_states_at_300_K_per_cm3": 2e+20, "conduction_bottom_at": "zone-boundary point k = (0.5, 0, −0.5)", "distance_to_the_next_conduction_band_eV": 0.16, "hole_mass_mₑ": 11, "hole_masses_by_direction_mₑ": {"along b": 4.7, "at 2° from a": 23, "at 2° from the normal to the ab plane": "over 50"}, "hole_density_of_states_mass_mₑ": 7.7, "effective_density_of_valence_states_at_300_K_per_cm3": 5.4e+20, "valence_top_at": "zone-boundary point k = (0.5, 0, −0.5)", "distance_to_the_next_valence_band_eV": 0.09}, "ground_state": {"method": "r²SCAN+rVV10", "program": "dft", "energy_above_hull_meV_per_atom": 192, "magnetic_order": "none"}, "notes_on_the_results": {"notes": ["Holes, whose edge lies at the zone-boundary point k = (0.5, 0, −0.5): 4.67 mₑ along b, 22.9 at 2° from a and 62 at 2° from the normal to the ab plane, with a harmonic mean of 10.9. Their density-of-states mass, with all bands and valleys, is 7.70 mₑ. At the edge's own wavevector, the next band lies 0.25 eV lower. Among the states within 0.1 eV of the edge, that vertical distance falls to about 0.09 eV."], "on_the_method": {"known_error": "We have no test on crystals of molecules or on bands as narrow as its electrons' and holes', whose masses depend strongly on the functional, and whose real carriers often hop as small polarons."}}, "run_times": {"this_property": ["r²SCAN+rVV10 single point with band energies, 5 runs (64 atoms, 16 k-points): from 19 s (bands at 32 k-points) to 1.7 min (bands at 320 k-points) on 16 vCPUs, summing to 4.6 min.", "BoltzTraP2, band interpolation and Boltzmann transport (64 atoms, 4 bands, 441 irreducible k-points): 3 s on 4 vCPUs (Intel Xeon).", "Together these used 74 vCPU-minutes."]}}